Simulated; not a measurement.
{"formula": "La3O4Te", "space_group": "P4/mmm", "property": "optical response and colour of a metal", "method": {"name": "r²SCAN", "program": "dft", "known_error": "In our tests on 21 metals, its reflectance near 633 nm missed the measured one by 4 percentage points in the median, but by 19 to 28 in copper, TiN and AuAl₂, and in an earlier test by 38 in VN."}, "notes": ["The spectrum is that of independent particles, without local fields or spin–orbit coupling. The free electrons' damping isn't calculated, but taken as 0.1 eV. The transitions between bands are smeared by 0.1 eV, and their lifetimes, which would smooth peaks and dips, are left out.", "A reflectance is a flat surface's at normal incidence, and the colour is that of its mirror reflection in daylight. They and ε are means over polarisations. The film is free-standing and has that mean ε, and the sunlight is AM1.5G. The sphere is far smaller than the wavelength, and a value for a range is a mean over photon energy. The dip is the lowest clear local minimum from 390 to 750 nm, and its place is only rough.", "r²SCAN misplaces the f levels of La, so the transitions from or to them are unreliable.", "The lowest plasmon is taken as the first energy at which ε₁ rises through zero with an ε₂ under 2, or under 5 if that zero is sharp. The strongest peak of energy loss can lie far higher."], "values": {"unscreened_plasma_energy_of_free_electrons_eV": 2.55, "least_unscreened_plasma_energy_over_polarisations_eV": 0.12, "polarisation_of_plasmon_and_onset": "across c", "lowest_plasmon_eV": 1.84, "interband_onset_eV": null, "width_of_clear_window_above_plasmon_eV": 2.79, "reflectance_percent": {"450 nm": 8, "550 nm": 5, "633 nm": 9, "650 nm": 12}, "permittivity_at_633_nm": {"ε1": 1.5, "ε2": 0.68}, "dip_in_reflectance": {"wavelength_nm": 570, "reflectance_percent": 5}, "interband_ε2": {"0.5 eV": 13, "0.75 eV": 4.6, "1 eV": 2.8, "1.25 eV": 1.7, "1.5 eV": 0.98, "2 eV": 0.5, "3 eV": 0.01, "5 eV": 3.3}, "colour_CIELAB": {"L*": 29, "a*": 10, "b*": -10, "C*": 14}, "sunlight_absorbed_by_an_opaque_piece_percent": 70, "daylight_through_a_10_nm_film_percent": 96, "width_of_hyperbolic_range_eV": 1.3, "absorption_of_a_small_sphere_in_water_um2_per_um3": {"400 to 700 nm": 3.0, "700 to 1350 nm": 26}, "mean_interband_ε2_from_800_to_2500_nm": 3.5}, "structure": {"cell": {"a": 4.09, "c": 10.124}, "sites": [["La", "1a", 0, 0, 0], ["La", "2h", 0.5, 0.5, 0.2504], ["O", "4i", 0, 0.5, 0.1469], ["Te", "1b", 0, 0, 0.5]], "relaxed_in": "r²SCAN", "starting_structure": "a calculated one from the Alexandria database"}, "ground_state": {"method": "r²SCAN", "program": "dft", "energy_above_hull_meV_per_atom": 102, "magnetic_order": "none"}, "notes_on_the_results": {"notes": ["The free electrons' plasma energy is 2.55 eV (3.1 across c and 0.1 along c). The plasmon is given for light polarised across c, where the crystal conducts best. With the transitions between bands, the lowest plasmon lies at 1.84 eV, where that polarisation's ε₁ rises through zero and ε₂, with the free electrons' part, is 1.0. By axis, the lowest plasmons are: 1.84 eV across c and none under 8 eV along c.", "Up to 8 eV, the mean ε₂ of the transitions between bands has a local peak of 7.0 at 5.7 eV. For light polarised across c, the ε₂ of the transitions between bands is already over 1 at 0.3 eV, the lowest energy that is looked at, so no onset is given. But it falls under 1 higher up. Counting only energies below 5 eV, it stays there longest from 1.51 eV, and that stretch ends at 4.63 eV. It stays under 1 from the plasmon up to 4.63 eV, which is a clear window of 2.79 eV.", "At 633 nm, depending on the polarisation, it reflects 8% across c and 11% along c, a contrast of 2 points by the unrounded values.", "Between 0.5 and 5 eV, a small sphere of it in water absorbs with its most prominent peak at 1.39 eV, where its cross-section for each volume is 59 μm² per μm³ and ε is −3.1 + 1.6i for the polarisation that absorbs most. The sphere's plasmon needs ε₁ near −3.5 and a small ε₂.", "From 0.3 eV, the lowest energy that is looked at, to 1.60 eV the crystal is hyperbolic: ε₁ is negative for one polarisation and positive for another, and in both larger in size than ε₂. The loss matters least at 1.29 eV, where ε is −4.2 + 2.0i across c and 3.2 + 1.5i along c. Its upper end is set by the negative ε₁, and just beyond it ε is −1.1 + 1.1i across c."]}, "run_times": {"this_property": ["r²SCAN single point with independent-particle optics (8 atoms, 384 k-points, 192-point k-mesh for the optics, 122 bands, k·p interpolation between the k-points): 2.0 min on 4 vCPUs (Intel Xeon)."]}}